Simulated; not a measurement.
{"formula": "Ba5In3Ga2Sn", "space_group": "P-6m2", "property": "Mössbauer parameters", "of": {"nucleus": "119Sn"}, "method": {"name": "r²SCAN", "program": "dft", "known_error": "In our tests its isomer shifts missed 27 measured ones by 0.12 mm/s on average, and its splittings were typically a quarter off, and too large for tin(II)."}, "notes": ["The parameters are for atoms at rest. Velocities are for the γ ray of 23.87 keV. The splitting has the sign of eQVzz, for the excited level's tabulated quadrupole moment Q of −132 mb (Stone, IAEA, INDC(NDS)-0833, 2021).", "The isomer shift is against CaSnO₃ or SnO₂, from the density at the nucleus by a straight line that is fitted to the measured shifts of 27 sites. How well it ranks similar crystals hasn't been tested.", "Spin–orbit coupling is left out, which can move the gradients at and beside In and Sn. In our tests it moved some heavy elements' by next to nothing, and Bi's in Bi₂Se₃ by over half."], "values": {"sites": {"Sn": {"isomer_shift_mm_per_s": 1.97, "quadrupole_splitting_mm_per_s": 0.15, "Vzz_1e21_V_per_m2": -1.83, "asymmetry": 0, "Vzz_axis": "along c (towards a neighbouring Ba)"}}}, "structure": {"cell": {"a": 6.219, "c": 11.279}, "sites": [["Ba", "1a", 0, 0, 0], ["Ba", "2h", "1/3", "2/3", 0.3221], ["Ba", "2i", "2/3", "1/3", 0.2008], ["In", "3k", 0.8285, 0.1715, 0.5], ["Ga", "2g", 0, 0, 0.3075], ["Sn", "1c", "1/3", "2/3", 0]], "relaxed_in": "r²SCAN", "starting_structure": "a calculated one from the Open Quantum Materials Database"}, "ground_state": {"method": "r²SCAN", "program": "dft", "energy_above_hull_meV_per_atom": 35, "magnetic_order": "none"}, "notes_on_the_results": {"notes": ["At Sn, a coarser mesh of k-points changes the quadrupole splitting by 0.02 mm/s.", "By Löwdin's projections, Sn's valence shell holds 1.43 s and 3.16 p electrons, of which the p orbital along the axis of Vzz holds 1.04 electrons, and the two across it 1.06 each on average. These counts move charge from anions to cations, so they compare only between sites with like neighbours, and to about 0.03 electron. In our tests an imbalance of under 0.2 electron followed the gradient poorly. In a few test crystals an s electron was worth about +3.6 mm/s of shift, and a p electron −0.4."]}, "run_times": {"this_property": ["r²SCAN single point with electric field gradients (11 atoms, 600 k-points): 16 s on 16 vCPUs (AMD EPYC).", "r²SCAN single point with electric field gradients (11 atoms, 320 k-points): 29 s on 4 vCPUs (AMD EPYC).", "r²SCAN single point (11 atoms, 320 k-points): 46 s on 4 vCPUs (AMD EPYC).", "Together these used 9.3 vCPU-minutes."]}}